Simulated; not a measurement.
{"formula": "Zr2SiP3", "space_group": "P-4m2", "property": "electric field gradients and quadrupole couplings", "method": {"name": "r²SCAN", "program": "dft", "known_error": "In our tests on 74 crystals, 83 quadrupole couplings of various elements lay typically 10% from the measured ones, and within 25% four times in five, though small ones can be far off."}, "notes": ["The gradients are for atoms at rest. Vzz is the tensor's principal value of largest size. A coupling is the size of eQVzz/h, for the isotope's tabulated quadrupole moment Q (Stone, IAEA, INDC(NDS)-0833, 2021). A site's number counts its element's sites in the structure's order."], "caution": "Some of these results are doubtful; see the notes after them.", "values": {"sites": {"Zr": {"Vzz_1e21_V_per_m2": -3.0, "asymmetry": 0.7, "Vzz_axis": "at right angles to c", "isotope": "91Zr", "quadrupole_coupling_size_MHz": 12.8, "highest_NQR_line_MHz": 3.54}, "Si": {"Vzz_1e21_V_per_m2": -8.25, "asymmetry": 0.0}, "P1": {"Vzz_1e21_V_per_m2": -6.83, "asymmetry": 0.0}, "P2": {"Vzz_1e21_V_per_m2": 1.63, "asymmetry": 0.12}}}, "structure": {"cell": {"a": 3.536, "c": 8.102}, "sites": [["Zr", "2g", 0, 0.5, 0.2694], ["Si", "1a", 0, 0, 0], ["P", "1b", 0.5, 0.5, 0], ["P", "2g", 0, 0.5, 0.6129]], "relaxed_in": "r²SCAN", "starting_structure": "a guess, made by putting other elements into a structure that a learned potential had relaxed, and scaling its cell"}, "ground_state": {"method": "r²SCAN", "program": "dft", "energy_above_hull_meV_per_atom": 105, "magnetic_order": "none"}, "notes_on_the_results": {"notes": ["At Si, P1 and P2, a coarser mesh of k-points may change the gradient by up to a quarter, or by 0.04 × 10²¹ V/m² where it is small."]}, "run_times": {"this_property": ["r²SCAN single point with electric field gradients (6 atoms, 3,584 k-points): 11 s on 16 vCPUs (AMD EPYC).", "r²SCAN single point with electric field gradients (6 atoms, 1,800 k-points): 17 s on 4 vCPUs (AMD EPYC).", "Together these used 4.1 vCPU-minutes."]}}